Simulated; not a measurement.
{"formula": "LaPt2B", "space_group": "P6_222", "property": "barrier to an atom's migration", "of": {"atom": "Pt", "mechanism": "vacancy", "path": "the easiest that leads in all three directions"}, "method": {"name": "r²SCAN in a supercell, on paths from nudged elastic bands in the learned potential PET-MAD", "program": "The DFT code, with UPET 0.3.1 and ASE 3.30 for the paths", "known_error": ""}, "notes": ["The barrier is the least energy, above the lowest form of one isolated vacancy, at which the hops that were found join into one network in three directions. The energy to make the vacancy, its binding to other defects, and zero-point motion are left out.", "The supercell has 72 atoms and repeats every 9.6 Å, with the crystal's lattice held. The vacancy is neutral, since the crystal is a metal.", "The potential's own figures and the size corrections come from structures that the learned potential PET-MAD relaxed and DFT didn't. The potential was trained on r²SCAN.", "Each energy has its own size correction, for the strain between the defect and its periodic copies, which the potential finds in a cell of 288 atoms.", "The search follows a limited number of forms and hops, and can miss a lower path.", "Fixed settings of the search for hops, unless a run says otherwise: BFGS relaxes the defect's forms to 0.015 eV/Å or for 150 steps, whichever comes first. Each hop is first relaxed halfway along, in up to 5 of the roomiest ways past the atoms in between. Only hops that may bear on a barrier, and a few more, get a band, by one of those ways. Another way gets one only if its middle lies below that band's top, so a lower way can be missed. A band starts with 5 to 9 images between its ends, and has springs of 1 eV/Å² and the improved tangent. FIRE moves it to 0.3 eV/Å or for 25 steps, and then, with its top image climbing and looser limits for the others, to 0.04 eV/Å or for 80 steps. A band that passes a resting place is split there. A top image that hasn't settled is then moved on its own, by BFGS. A hop is given up if its ends relax to other places, if over 0.12 eV/Å is left on its top image, or if an atom jumps over 2.2 Å between images. In a larger cell BFGS relaxes each form and saddle to 0.01 eV/Å or for 110 steps, with a saddle kept from moving along its unstable mode, or along its band if none is found. It counts as lost there if its fastest atom's distance to one of its 4 nearest neighbours changes by over 0.3 Å. Any band still running 120 minutes into the search is stopped, and so is any relaxation at 180 minutes.", "Fixed settings of the denser bands in PET-MAD: up to 12 hops that still have no saddle, and may decide the easiest path or the barrier that was asked for, get such bands from two starts, and keep the lower. Those have 7 to 35 images between their ends, whatever number the run has set, and springs of 5 eV/Å². FIRE moves them whole for up to 250 steps, and only then do their top images climb, by BFGS. They are given up 220 minutes into the search, and in this potential the search's other two limits on time are 180 minutes longer than usual.", "Fixed settings of DFT's correction of a hop: it takes up to 10 quasi-Newton steps, which start from the potential's force constants and move no atom over 0.2 Å. They end once the next is predicted to change the energy by under 0.02 eV, or 0.06 after the last that is allowed, and that change is added. A saddle whose first forces reach 0.15 eV/Å (rms) is also tested by a step off it, if any step is left.", "The values leave out spin–orbit coupling."], "caution": "Some of these results are doubtful; see the notes after them.", "values": {"barrier_in_all_three_directions_eV": 2.25, "hops_calculated_in_DFT": [{"between": "two Pt sites", "length_Å": 3.33, "direction": "in the ab plane", "saddle_above_the_lowest_form_eV": 2.25}], "neighbours_of_the_moving_atom": {"at_the_limiting_saddle": "1 B at 1.99 Å and 3 La at 2.79 to 2.85 Å", "nearest_other_atom_there": "B at 3.25 Å", "nearest_B_there_had_they_not_moved": "1.18 Å", "nearest_B_when_it_is_on_its_lattice_site": "2 at 2.13 Å"}, "size_correction_in_the_barrier_eV": -0.12, "by_the_learned_potential_alone": {"barrier_in_all_three_directions_eV": 2.08, "energies_along_the_limiting_hop_without_size_correction_eV": [0.0, 0.36, 1.48, 2.2, 1.5, 0.38, 0.02], "limiting_hop_bows_by_Å": 0.2}}, "structure": {"cell": {"a": 5.553, "c": 7.978}, "sites": [["La", "3c", 0.5, 0, 0], ["Pt", "6i", 0.1544, 0.3088, 0], ["B", "3d", 0.5, 0, 0.5]], "relaxed_in": "r²SCAN", "starting_structure": "a measured one from the Crystallography Open Database"}, "ground_state": {"method": "r²SCAN", "program": "dft", "energy_above_hull_meV_per_atom": 0, "magnetic_order": "none"}, "notes_on_the_results": {"notes": ["The path also needs 1 other kind of hop, with a lower saddle, which this calculation left to the potential. Only hops between Pt's own sites were tried, though in an alloy a path through another element's may be lower.", "On the potential's vacancy and saddle, r²SCAN found forces of 0.09 eV/Å (rms). Relaxing them in r²SCAN moved atoms by up to 0.08 Å. That took 1 step for the vacancy and 1 step for the saddle.", "Of 5 candidate hops, the potential has a finished band for each. With no correction for the cell's size, it has the limiting hop's top at 2.20 eV. The lowest hops that this calculation left to the potential are one of 3.05 Å along ⟨1 −1 2⟩, with its top at 0.82 eV; one of 2.97 Å along ⟨1 −1 0⟩, at 1.45 eV; one of 3.70 Å, at 2.39 eV.", "The easiest path, which crosses the crystal along c, takes 1.13 eV, by a calculation that rests partly on structures which only the potential relaxed.", "In the supercell the potential has 0.82 eV for the saddle that limits its own easiest path, and on the same structures, with no atom moved, a second potential, PET-OMat, has 0.74 eV."]}, "run_times": {"this_property": ["The learned potential PET-MAD, relaxations and nudged elastic bands for a vacancy's hops, then single points of the smaller cell in PET-OMat (71 atoms, at least 5 paths, minima and saddles relaxed again with 287 atoms): 8.0 min on 16 vCPUs (Intel Xeon).", "The learned potential PET-MAD, finite-difference Hessian to precondition DFT's steps, 2 runs (71 atoms): 56 to 61 s each on 4 vCPUs (AMD EPYC).", "r²SCAN single point, 4 runs (71 atoms, 75 k-points): 3.3 to 4.2 min each on 16 vCPUs (AMD EPYC), summing to 15 min.", "Together these used 6.2 vCPU-hours."]}}